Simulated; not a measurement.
{"material": "amorphous Be₀.₆Ge₀.₄O₁.₂N₀.₁₃ on InAs", "family": "amorphous insulators on silicon, germanium and other cubic channels", "design": {"channel": "InAs", "host": "Be", "guest": "Ge", "share": 0.4, "nitrogen": 0.1}, "what": "one periodic stack of amorphous Be₀.₆Ge₀.₄O₁.₂N₀.₁₃ and InAs(001), with two interfaces", "formula": "Be51In48As40Ge34N12O113", "method": "A stack is periodic, with two abrupt interfaces on InAs(001), and has no native oxide, interlayer, hydrogen or fixed charge. Both of the channel's faces end in In. The insulator has just enough extra anions to take the electrons of the faces' cut bonds. The insulator was melted and quenched between the faces by the learned potential PET-MAD, with every mass set to 25 u, under restraints that keep the channel whole, its back bonds free of anions, the anions apart and the film unpolarised. Then r²SCAN relaxed it for up to about eight steps at one k-point, with the channel's inner planes held, and lined up the two sides by the potentials at their atoms. The insulator's edges are medians over 6 cells of the glass alone, which PET-MAD quenched and r²SCAN relaxed. They are from PBE0 with 1/ε∞ of exact exchange, in one snapshot of PET-MAD's zero-point and 300 K vibrations. The channel's edges are HSE06's at r²SCAN's lattice, with the valence edge raised as spin–orbit coupling raises r²SCAN's. The code is our DFT code, but for the channel's lattice and spin–orbit shift and the glass's ε∞, which are VASP's.", "check_against_measurements": {"summary": "This method failed its check, against internal photoemission from one group on 12 channels and photoemission from seven groups on silicon. Between channels, a change in the insulator's conduction edge over the channel's valence edge was 0.68 eV off (root mean square), where 0.5 was allowed and predicting no change gives 0.70. A change of insulator was 0.69 eV off for electrons, against 0.64, and 0.87 for holes, against 0.92. Without silica, both were about twice as far off as predicting no change. Against internal photoemission, the conduction edges of insulators other than silica lay 0.5 eV too low on silicon, on average, and 0.5 eV too high on germanium. Barriers for holes were 0.7 eV too high on average, and Al₂O₃'s and HfO₂'s on silicon 0.9 to 2.3 eV too high. Nine of the alloy channels weren't compared, SiGe among them. The channel's gap, which the barrier for electrons subtracts, is unchecked, as are the density, the permittivity and the bonds.", "properties": {}}, "caveats": ["The potential feels no long-range field, and it sets where the ions near the interface end up, and so the interface's dipole. Melting eight pairs again in r²SCAN moved their mean barriers by up to 0.7 eV, and the standard errors leave that out.", "A stack has a gap if r²SCAN gives it over 0.3 eV at its one k-point. The others are averaged in, and the mean is unsound if they are the majority.", "By our own rule, a cell is partly crystallised if its cations' strongest Bragg peak is over half a perfect crystal's. Glassy ones have 0.15 to 0.4 of it, and some lie between.", "The hybrid's gaps of these glasses can miss those of real films by about 2 eV either way. Silica's is 9.9 eV against a measured 8.9 (Afanas'ev and Stesmans, 2000)."], "this_stack": {"electron_barrier_ev": 2.506, "hole_barrier_ev": 3.195, "r2scan_gap_at_one_k_point_ev": 0.265}, "mean_of_all_stacks": {"electron_barrier_ev": 2.622, "hole_barrier_ev": 3.079, "percent_with_a_gap": 80.0}, "partly_crystallised": false, "strongest_bragg_peak_of_the_cations": 0.175, "mean_atom_of_the_channel_faces": {"bonds_to_insulator_anions": 2.125, "bonds_to_insulator_cations": 0.312, "bonds_along_the_face": 0.0, "share_with_under_four_bonds": 0.062}, "largest_force_left_ev_angstrom": 0.11, "quench_ps": 14.4, "structure_from_learned_potential": {"lattice_angstrom": [[12.219, 0.0, 0.0], [0.0, 12.219, 0.0], [0.0, 0.0, 33.974]], "sites_fractional": [["In", 0.9541, 0.9991, 0.4365], ["In", 0.2642, 0.2792, 0.4581], ["In", 0.012, 0.5626, 0.4555], ["In", 0.2397, 0.7496, 0.4381], ["In", 0.4756, 0.9957, 0.453], ["In", 0.806, 0.3141, 0.4491], ["In", 0.5068, 0.498, 0.4524], ["In", 0.7148, 0.7171, 0.4411], ["As", 0.1205, 0.392, 0.4134], ["As", 0.3671, 0.1353, 0.4095], ["As", 0.1092, 0.8836, 0.4011], ["As", 0.38, 0.6194, 0.4043], ["As", 0.6324, 0.3823, 0.4049], ["As", 0.8629, 0.1541, 0.3996], ["As", 0.6097, 0.8781, 0.4065], ["As", 0.8734, 0.628, 0.4012], ["In", 0.0136, 0.2625, 0.36], ["In", 0.2494, 0.0047, 0.3602], ["In", 0.9982, 0.7512, 0.3565], ["In", 0.2489, 0.4962, 0.3611], ["In", 0.5034, 0.253, 0.3613], ["In", 0.7424, 0.9992, 0.36], ["In", 0.4966, 0.7482, 0.3588], ["In", 0.7492, 0.4998, 0.3571], ["As", 0.125, 0.125, 0.3147], ["As", 0.375, 0.375, 0.3147], ["As", 0.125, 0.625, 0.3147], ["As", 0.375, 0.875, 0.3147], ["As", 0.625, 0.125, 0.3147], ["As", 0.875, 0.375, 0.3147], ["As", 0.625, 0.625, 0.3147], ["As", 0.875, 0.875, 0.3147], ["In", 0.0, 0.0, 0.2697], ["In", 0.25, 0.25, 0.2697], ["In", 0.0, 0.5, 0.2697], ["In", 0.25, 0.75, 0.2697], ["In", 0.5, 0.0, 0.2697], ["In", 0.75, 0.25, 0.2697], ["In", 0.5, 0.5, 0.2697], ["In", 0.75, 0.75, 0.2697], ["As", 0.125, 0.375, 0.2248], ["As", 0.375, 0.125, 0.2248], ["As", 0.125, 0.875, 0.2248], ["As", 0.375, 0.625, 0.2248], ["As", 0.625, 0.375, 0.2248], ["As", 0.875, 0.125, 0.2248], ["As", 0.625, 0.875, 0.2248], ["As", 0.875, 0.625, 0.2248], ["In", 0.0, 0.25, 0.1798], ["In", 0.25, 0.0, 0.1798], ["In", 0.0, 0.75, 0.1798], ["In", 0.25, 0.5, 0.1798], ["In", 0.5, 0.25, 0.1798], ["In", 0.75, 0.0, 0.1798], ["In", 0.5, 0.75, 0.1798], ["In", 0.75, 0.5, 0.1798], ["As", 0.125, 0.125, 0.1349], ["As", 0.375, 0.375, 0.1349], ["As", 0.125, 0.625, 0.1349], ["As", 0.375, 0.875, 0.1349], ["As", 0.625, 0.125, 0.1349], ["As", 0.875, 0.375, 0.1349], ["As", 0.625, 0.625, 0.1349], ["As", 0.875, 0.875, 0.1349], ["In", 0.0024, 0.9929, 0.0915], ["In", 0.2565, 0.248, 0.0908], ["In", 0.9958, 0.5047, 0.0914], ["In", 0.2452, 0.7528, 0.0905], ["In", 0.4995, 0.9996, 0.0902], ["In", 0.7436, 0.2581, 0.0913], ["In", 0.5055, 0.4952, 0.0892], ["In", 0.755, 0.7457, 0.0897], ["As", 0.1293, 0.3811, 0.0498], ["As", 0.3886, 0.1351, 0.043], ["As", 0.1199, 0.8704, 0.043], ["As", 0.3619, 0.617, 0.0457], ["As", 0.6485, 0.3946, 0.0417], ["As", 0.8635, 0.1155, 0.0526], ["As", 0.623, 0.8683, 0.0458], ["As", 0.8931, 0.6373, 0.0435], ["In", 0.0041, 0.2366, 0.0186], ["In", 0.2308, 0.0256, 0.0086], ["In", 0.012, 0.7547, 0.9868], ["In", 0.2252, 0.5112, 0.9985], ["In", 0.5345, 0.2547, 0.0001], ["In", 0.7271, 0.0178, 0.0046], ["In", 0.4968, 0.7333, 0.0056], ["In", 0.8024, 0.5126, 0.9911], ["O", 0.4905, 0.3979, 0.9599], ["Ge", 0.3621, 0.8617, 0.5167], ["O", 0.7512, 0.6871, 0.7021], ["Ge", 0.9612, 0.4642, 0.6818], ["O", 0.6763, 0.2866, 0.6965], ["O", 0.4724, 0.1515, 0.8513], ["O", 0.6618, 0.1593, 0.9796], ["Be", 0.0363, 0.873, 0.8004], ["O", 0.1427, 0.7335, 0.7085], ["Be", 0.1751, 0.6315, 0.874], ["Ge", 0.2654, 0.4571, 0.9237], ["Be", 0.301, 0.6783, 0.8147], ["Be", 0.7058, 0.102, 0.8628], ["Be", 0.9581, 0.954, 0.8527], ["Ge", 0.6496, 0.4969, 0.8494], ["Be", 0.893, 0.3246, 0.9351], ["O", 0.5334, 0.1375, 0.4979], ["O", 0.4301, 0.6982, 0.8134], ["Be", 0.7486, 0.1931, 0.8043], ["O", 0.4745, 0.9498, 0.5135], ["O", 0.9237, 0.4218, 0.6336], ["O", 0.989, 0.0724, 0.8681], ["Ge", 0.4089, 0.8591, 0.6925], ["Be", 0.3585, 0.3654, 0.7901], ["O", 0.9539, 0.6092, 0.6912], ["O", 0.7725, 0.9817, 0.9486], ["O", 0.6659, 0.0123, 0.7497], ["O", 0.1106, 0.8401, 0.5086], ["Be", 0.4684, 0.0757, 0.5347], ["Ge", 0.3683, 0.8918, 0.9338], ["O", 0.2017, 0.9182, 0.8778], ["O", 0.583, 0.6627, 0.6442], ["Ge", 0.2057, 0.1684, 0.7961], ["N", 0.3621, 0.9391, 0.8109], ["Ge", 0.8308, 0.2045, 0.5728], ["Ge", 0.3434, 0.1093, 0.7173], ["O", 0.9822, 0.2623, 0.9586], ["O", 0.4614, 0.1991, 0.9376], ["Be", 0.4913, 0.9723, 0.6], ["O", 0.3127, 0.6746, 0.6052], ["O", 0.3704, 0.9924, 0.6127], ["O", 0.4076, 0.7266, 0.5268], ["Ge", 0.4974, 0.1086, 0.8988], ["O", 0.8961, 0.5329, 0.5575], ["N", 0.4126, 0.988, 0.8972], ["N", 0.6873, 0.4696, 0.5987], ["Ge", 0.1916, 0.4358, 0.559], ["Ge", 0.9328, 0.4063, 0.5242], ["O", 0.1065, 0.4838, 0.6824], ["O", 0.5683, 0.8573, 0.6867], ["O", 0.852, 0.3447, 0.5621], ["O", 0.8983, 0.7427, 0.5756], ["O", 0.1851, 0.8978, 0.649], ["O", 0.6995, 0.9193, 0.5478], ["O", 0.9734, 0.6645, 0.5051], ["O", 0.0629, 0.1772, 0.7891], ["Be", 0.5388, 0.7477, 0.9242], ["O", 0.9186, 0.9143, 0.5337], ["O", 0.7932, 0.1934, 0.8524], ["O", 0.089, 0.5937, 0.9712], ["Ge", 0.9809, 0.0897, 0.6798], ["O", 0.2655, 0.2865, 0.7812], ["O", 0.4461, 0.3529, 0.8232], ["O", 0.9864, 0.99, 0.6446], ["Ge", 0.4445, 0.8327, 0.7909], ["Ge", 0.7267, 0.1839, 0.6651], ["Be", 0.3725, 0.3255, 0.6826], ["O", 0.0309, 0.0445, 0.4909], ["O", 0.547, 0.059, 0.5728], ["O", 0.0303, 0.8289, 0.8471], ["Be", 0.4355, 0.3179, 0.9293], ["O", 0.9599, 0.1441, 0.5647], ["Be", 0.8092, 0.5244, 0.9076], ["Be", 0.6551, 0.8318, 0.5822], ["Ge", 0.0285, 0.5298, 0.9275], ["O", 0.1463, 0.6982, 0.5564], ["Be", 0.9589, 0.8494, 0.5697], ["Ge", 0.6011, 0.9902, 0.7068], ["Be", 0.9187, 0.1774, 0.8661], ["Be", 0.1555, 0.8376, 0.5534], ["Be", 0.6574, 0.0363, 0.5558], ["O", 0.0565, 0.8137, 0.929], ["O", 0.5308, 0.6223, 0.7265], ["O", 0.9438, 0.2671, 0.4973], ["O", 0.873, 0.3994, 0.7127], ["O", 0.1037, 0.6929, 0.6425], ["O", 0.3814, 0.4707, 0.7679], ["Ge", 0.834, 0.4938, 0.603], ["Be", 0.3343, 0.7012, 0.8912], ["N", 0.7384, 0.2305, 0.6139], ["Ge", 0.9701, 0.7466, 0.8882], ["O", 0.6338, 0.4496, 0.8028], ["N", 0.8999, 0.4673, 0.9394], ["O", 0.6408, 0.646, 0.8516], ["O", 0.6926, 0.3283, 0.4932], ["Be", 0.1541, 0.79, 0.6671], ["O", 0.073, 0.1992, 0.6673], ["Be", 0.259, 0.1983, 0.552], ["O", 0.2586, 0.3241, 0.6565], ["Be", 0.515, 0.6888, 0.8489], ["O", 0.6683, 0.7834, 0.9119], ["Be", 0.4381, 0.3957, 0.8643], ["O", 0.6256, 0.2352, 0.8014], ["O", 0.6546, 0.0455, 0.8269], ["O", 0.537, 0.3202, 0.6391], ["Be", 0.8427, 0.65, 0.6758], ["O", 0.9447, 0.2945, 0.8837], ["Ge", 0.2004, 0.192, 0.644], ["Be", 0.0299, 0.931, 0.5117], ["O", 0.2394, 0.7226, 0.8517], ["Ge", 0.5611, 0.5065, 0.9338], ["O", 0.8554, 0.1546, 0.6821], ["Be", 0.2908, 0.9669, 0.6457], ["Ge", 0.6211, 0.2321, 0.518], ["Be", 0.7028, 0.1823, 0.937], ["N", 0.2201, 0.1103, 0.8438], ["Ge", 0.3138, 0.001, 0.8553], ["O", 0.3979, 0.2349, 0.7122], ["Ge", 0.6352, 0.6148, 0.6922], ["O", 0.8362, 0.6565, 0.8905], ["O", 0.6467, 0.6932, 0.5631], ["O", 0.0783, 0.4263, 0.5276], ["O", 0.644, 0.1128, 0.9024], ["Be", 0.2624, 0.938, 0.7787], ["O", 0.8841, 0.4551, 0.4787], ["Be", 0.3628, 0.4048, 0.5251], ["Be", 0.6398, 0.9648, 0.7909], ["O", 0.2481, 0.9477, 0.9551], ["O", 0.2906, 0.3302, 0.5528], ["O", 0.7524, 0.7482, 0.5014], ["N", 0.3578, 0.8215, 0.7437], ["O", 0.8724, 0.8671, 0.8868], ["O", 0.8215, 0.621, 0.6308], ["O", 0.1669, 0.2069, 0.5151], ["Be", 0.5742, 0.3753, 0.6783], ["O", 0.1554, 0.6453, 0.4737], ["N", 0.1654, 0.4896, 0.6064], ["O", 0.61, 0.6148, 0.4807], ["Ge", 0.604, 0.5929, 0.5979], ["Be", 0.1685, 0.8363, 0.8423], ["O", 0.5469, 0.8615, 0.6055], ["O", 0.2706, 0.9044, 0.5534], ["Ge", 0.1713, 0.6382, 0.6021], ["O", 0.1218, 0.4161, 0.9131], ["Be", 0.5654, 0.1421, 0.8219], ["O", 0.5222, 0.6365, 0.9534], ["O", 0.2773, 0.573, 0.8927], ["O", 0.3174, 0.6083, 0.704], ["O", 0.2053, 0.1526, 0.5953], ["Be", 0.3076, 0.0227, 0.5742], ["Ge", 0.2601, 0.7038, 0.7375], ["O", 0.5827, 0.8539, 0.7924], ["O", 0.7726, 0.4444, 0.871], ["Be", 0.8153, 0.7334, 0.6087], ["O", 0.4618, 0.7247, 0.8873], ["O", 0.4518, 0.4243, 0.6904], ["Be", 0.178, 0.8602, 0.9205], ["N", 0.9043, 0.6735, 0.776], ["O", 0.8503, 0.7669, 0.9658], ["O", 0.1168, 0.1335, 0.9891], ["Ge", 0.0298, 0.1672, 0.5179], ["Be", 0.9194, 0.6533, 0.5441], ["Be", 0.0625, 0.3019, 0.9015], ["Ge", 0.4212, 0.5266, 0.7251], ["O", 0.2261, 0.6488, 0.7817], ["O", 0.1593, 0.8814, 0.7959], ["O", 0.7302, 0.1402, 0.54], ["O", 0.1244, 0.1933, 0.9088], ["O", 0.0704, 0.8886, 0.5834], ["Be", 0.6122, 0.8118, 0.6413], ["O", 0.8378, 0.162, 0.7761], ["O", 0.3476, 0.1088, 0.544], ["O", 0.4824, 0.5459, 0.5764], ["Be", 0.081, 0.9339, 0.6247], ["N", 0.0507, 0.6197, 0.8861], ["Ge", 0.7948, 0.8832, 0.5106], ["O", 0.3008, 0.5218, 0.5361], ["Be", 0.0818, 0.628, 0.684], ["O", 0.2707, 0.0849, 0.6719], ["O", 0.811, 0.9359, 0.4638], ["N", 0.9594, 0.7436, 0.777], ["O", 0.2576, 0.0655, 0.7564], ["O", 0.7026, 0.5261, 0.9404], ["O", 0.4502, 0.0083, 0.7141], ["Be", 0.1808, 0.4309, 0.6495], ["O", 0.7304, 0.8149, 0.6208], ["O", 0.3967, 0.383, 0.4831], ["Ge", 0.7889, 0.8517, 0.9309], ["Be", 0.1143, 0.111, 0.874], ["Be", 0.093, 0.7101, 0.508], ["Ge", 0.3737, 0.6297, 0.5618], ["O", 0.0006, 0.0389, 0.7276], ["O", 0.6407, 0.068, 0.6666], ["Be", 0.7518, 0.3884, 0.7037], ["Ge", 0.6261, 0.3302, 0.6009], ["O", 0.9487, 0.9663, 0.8034], ["O", 0.6654, 0.4744, 0.6874], ["N", 0.5367, 0.4667, 0.8835], ["Be", 0.6562, 0.675, 0.5172], ["O", 0.3514, 0.3609, 0.8986], ["O", 0.4868, 0.8419, 0.9567], ["Be", 0.5648, 0.3451, 0.8052], ["Ge", 0.9566, 0.0898, 0.7737], ["O", 0.3342, 0.8692, 0.4662], ["O", 0.7753, 0.2779, 0.9248], ["Be", 0.0783, 0.1804, 0.95], ["Be", 0.72, 0.7008, 0.8817], ["O", 0.2853, 0.7746, 0.9247], ["Be", 0.8053, 0.3133, 0.8802], ["O", 0.5564, 0.3014, 0.5568]]}, "structure_after_r2scan": {"lattice_angstrom": [[12.219, 0.0, 0.0], [0.0, 12.219, 0.0], [0.0, 0.0, 33.974]], "sites_fractional": [["In", 0.956, 0.9933, 0.4384], ["In", 0.2718, 0.2664, 0.4659], ["In", 0.0156, 0.5408, 0.4543], ["In", 0.2366, 0.7378, 0.4376], ["In", 0.4755, 0.983, 0.4528], ["In", 0.806, 0.3017, 0.449], ["In", 0.5144, 0.4884, 0.4551], ["In", 0.7149, 0.7086, 0.4408], ["As", 0.126, 0.3824, 0.4128], ["As", 0.3694, 0.1264, 0.4098], ["As", 0.1097, 0.8782, 0.4016], ["As", 0.3835, 0.6107, 0.4051], ["As", 0.6348, 0.3758, 0.4046], ["As", 0.8685, 0.147, 0.3993], ["As", 0.6134, 0.8718, 0.4066], ["As", 0.8748, 0.6204, 0.4023], ["In", 0.0159, 0.2652, 0.3602], ["In", 0.2515, 0.0042, 0.361], ["In", 0.995, 0.7472, 0.3573], ["In", 0.2465, 0.4931, 0.3619], ["In", 0.4999, 0.2465, 0.3624], ["In", 0.7424, 0.9976, 0.3606], ["In", 0.4943, 0.7454, 0.3597], ["In", 0.7482, 0.4979, 0.3575], ["As", 0.125, 0.125, 0.3147], ["As", 0.375, 0.375, 0.3147], ["As", 0.125, 0.625, 0.3147], ["As", 0.375, 0.875, 0.3147], ["As", 0.625, 0.125, 0.3147], ["As", 0.875, 0.375, 0.3147], ["As", 0.625, 0.625, 0.3147], ["As", 0.875, 0.875, 0.3147], ["In", 0.0, 0.0, 0.2697], ["In", 0.25, 0.25, 0.2697], ["In", 0.0, 0.5, 0.2697], ["In", 0.25, 0.75, 0.2697], ["In", 0.5, 0.0, 0.2697], ["In", 0.75, 0.25, 0.2697], ["In", 0.5, 0.5, 0.2697], ["In", 0.75, 0.75, 0.2697], ["As", 0.125, 0.375, 0.2248], ["As", 0.375, 0.125, 0.2248], ["As", 0.125, 0.875, 0.2248], ["As", 0.375, 0.625, 0.2248], ["As", 0.625, 0.375, 0.2248], ["As", 0.875, 0.125, 0.2248], ["As", 0.625, 0.875, 0.2248], ["As", 0.875, 0.625, 0.2248], ["In", 0.0, 0.25, 0.1798], ["In", 0.25, 0.0, 0.1798], ["In", 0.0, 0.75, 0.1798], ["In", 0.25, 0.5, 0.1798], ["In", 0.5, 0.25, 0.1798], ["In", 0.75, 0.0, 0.1798], ["In", 0.5, 0.75, 0.1798], ["In", 0.75, 0.5, 0.1798], ["As", 0.125, 0.125, 0.1349], ["As", 0.375, 0.375, 0.1349], ["As", 0.125, 0.625, 0.1349], ["As", 0.375, 0.875, 0.1349], ["As", 0.625, 0.125, 0.1349], ["As", 0.875, 0.375, 0.1349], ["As", 0.625, 0.625, 0.1349], ["As", 0.875, 0.875, 0.1349], ["In", 0.0043, 0.991, 0.0915], ["In", 0.2602, 0.2438, 0.0906], ["In", 0.9992, 0.5012, 0.091], ["In", 0.2476, 0.7502, 0.0904], ["In", 0.501, 0.9976, 0.0899], ["In", 0.7453, 0.2567, 0.091], ["In", 0.5082, 0.4923, 0.0889], ["In", 0.7572, 0.7437, 0.0898], ["As", 0.1311, 0.375, 0.0491], ["As", 0.3907, 0.131, 0.0413], ["As", 0.1189, 0.8639, 0.0429], ["As", 0.3623, 0.6117, 0.0452], ["As", 0.6527, 0.3937, 0.0405], ["As", 0.8644, 0.1125, 0.0522], ["As", 0.6236, 0.863, 0.0451], ["As", 0.8947, 0.6337, 0.043], ["In", 0.0066, 0.2302, 0.0175], ["In", 0.2334, 0.0163, 0.0087], ["In", 0.0154, 0.7439, 0.9863], ["In", 0.2303, 0.5016, 0.9981], ["In", 0.5409, 0.2484, 0.0001], ["In", 0.731, 0.0104, 0.0046], ["In", 0.5007, 0.7236, 0.005], ["In", 0.8057, 0.5132, 0.9885], ["O", 0.4974, 0.3881, 0.9586], ["Ge", 0.3737, 0.8336, 0.5152], ["O", 0.7605, 0.6632, 0.7023], ["Ge", 0.9689, 0.4389, 0.6836], ["O", 0.6833, 0.263, 0.6973], ["O", 0.4769, 0.1344, 0.8504], ["O", 0.6656, 0.1506, 0.979], ["Be", 0.0298, 0.8538, 0.8012], ["O", 0.1522, 0.7075, 0.7076], ["Be", 0.1783, 0.6176, 0.8742], ["Ge", 0.2683, 0.4441, 0.9237], ["Be", 0.3021, 0.6613, 0.8153], ["Be", 0.7105, 0.0882, 0.8629], ["Be", 0.9532, 0.9391, 0.8542], ["Ge", 0.6521, 0.4832, 0.8483], ["Be", 0.8938, 0.314, 0.9345], ["O", 0.5294, 0.12, 0.4995], ["O", 0.4307, 0.6801, 0.8138], ["Be", 0.7504, 0.1772, 0.8036], ["O", 0.4817, 0.9275, 0.5133], ["O", 0.9301, 0.3956, 0.6358], ["O", 0.9885, 0.0583, 0.8681], ["Ge", 0.4199, 0.835, 0.6935], ["Be", 0.3588, 0.3501, 0.7912], ["O", 0.9619, 0.5851, 0.6914], ["O", 0.78, 0.9679, 0.9496], ["O", 0.6804, 0.9829, 0.7511], ["O", 0.1216, 0.8152, 0.5084], ["Be", 0.4697, 0.0523, 0.536], ["Ge", 0.3701, 0.8794, 0.9341], ["O", 0.2015, 0.9046, 0.878], ["O", 0.5936, 0.6399, 0.6446], ["Ge", 0.2034, 0.1557, 0.7964], ["N", 0.3586, 0.9197, 0.811], ["Ge", 0.8289, 0.1827, 0.5738], ["Ge", 0.3532, 0.0817, 0.7202], ["O", 0.9859, 0.2519, 0.9569], ["O", 0.4686, 0.1892, 0.9363], ["Be", 0.4995, 0.9482, 0.6016], ["O", 0.3179, 0.65, 0.6044], ["O", 0.3772, 0.962, 0.6135], ["O", 0.4169, 0.6976, 0.5248], ["Ge", 0.5006, 0.0952, 0.8983], ["O", 0.9113, 0.5077, 0.5589], ["N", 0.4129, 0.9762, 0.8974], ["N", 0.6971, 0.4473, 0.598], ["Ge", 0.2033, 0.4028, 0.5598], ["Ge", 0.9453, 0.3789, 0.5251], ["O", 0.1141, 0.4605, 0.6834], ["O", 0.5795, 0.8337, 0.6878], ["O", 0.8624, 0.3216, 0.5644], ["O", 0.9091, 0.7183, 0.5765], ["O", 0.1939, 0.8716, 0.6491], ["O", 0.7123, 0.9054, 0.5516], ["O", 0.9784, 0.6416, 0.5048], ["O", 0.0616, 0.159, 0.7877], ["Be", 0.5423, 0.737, 0.9235], ["O", 0.9305, 0.8863, 0.5327], ["O", 0.7953, 0.1814, 0.8516], ["O", 0.0899, 0.5799, 0.9717], ["Ge", 0.988, 0.064, 0.6816], ["O", 0.2618, 0.2754, 0.7825], ["O", 0.4487, 0.3358, 0.8232], ["O", 0.9983, 0.9673, 0.6457], ["Ge", 0.4441, 0.8151, 0.7911], ["Ge", 0.7334, 0.1609, 0.6657], ["Be", 0.3786, 0.3012, 0.6886], ["O", 0.0401, 0.0229, 0.4923], ["O", 0.5489, 0.0362, 0.5738], ["O", 0.0303, 0.8099, 0.8473], ["Be", 0.4419, 0.3075, 0.9286], ["O", 0.9491, 0.1078, 0.5677], ["Be", 0.8129, 0.5122, 0.9054], ["Be", 0.6695, 0.8141, 0.5843], ["Ge", 0.0327, 0.5159, 0.9277], ["O", 0.1489, 0.6708, 0.5564], ["Be", 0.9689, 0.8251, 0.5697], ["Ge", 0.6113, 0.9652, 0.7089], ["Be", 0.9206, 0.1647, 0.8657], ["Be", 0.1646, 0.8087, 0.5534], ["Be", 0.6603, 0.0194, 0.557], ["O", 0.0586, 0.8013, 0.9287], ["O", 0.5402, 0.5995, 0.727], ["O", 0.9493, 0.2396, 0.5011], ["O", 0.8796, 0.3767, 0.7149], ["O", 0.1125, 0.6649, 0.642], ["O", 0.3806, 0.4572, 0.7697], ["Ge", 0.8443, 0.4664, 0.6032], ["Be", 0.3377, 0.6887, 0.8909], ["N", 0.7371, 0.2075, 0.6147], ["Ge", 0.9714, 0.7312, 0.8883], ["O", 0.636, 0.4329, 0.8021], ["N", 0.9022, 0.4559, 0.9383], ["O", 0.6438, 0.6323, 0.8506], ["O", 0.6934, 0.3096, 0.4931], ["Be", 0.1634, 0.7623, 0.666], ["O", 0.0855, 0.1719, 0.6756], ["Be", 0.2629, 0.1694, 0.5581], ["O", 0.2677, 0.3017, 0.6627], ["Be", 0.5179, 0.6756, 0.8485], ["O", 0.6714, 0.7713, 0.9106], ["Be", 0.44, 0.3829, 0.8639], ["O", 0.6274, 0.2187, 0.7998], ["O", 0.6606, 0.0307, 0.8269], ["O", 0.5408, 0.3065, 0.6402], ["Be", 0.8514, 0.6253, 0.6758], ["O", 0.9476, 0.2818, 0.8827], ["Ge", 0.2096, 0.1693, 0.6501], ["Be", 0.0411, 0.9067, 0.5107], ["O", 0.2404, 0.7095, 0.8517], ["Ge", 0.5645, 0.4973, 0.9324], ["O", 0.8657, 0.1353, 0.6795], ["Be", 0.301, 0.9387, 0.6475], ["Ge", 0.6182, 0.2167, 0.5179], ["Be", 0.7041, 0.1722, 0.9362], ["N", 0.2196, 0.0936, 0.8432], ["Ge", 0.3147, 0.9859, 0.8556], ["O", 0.406, 0.2085, 0.717], ["Ge", 0.6445, 0.591, 0.6926], ["O", 0.8397, 0.6433, 0.8876], ["O", 0.6616, 0.6744, 0.564], ["O", 0.0902, 0.4038, 0.5278], ["O", 0.6478, 0.0988, 0.9022], ["Be", 0.2522, 0.932, 0.7829], ["O", 0.8936, 0.4302, 0.4801], ["Be", 0.3844, 0.3822, 0.5289], ["Be", 0.6466, 0.9439, 0.7929], ["O", 0.2498, 0.9332, 0.9559], ["O", 0.3063, 0.3016, 0.5536], ["O", 0.7554, 0.7424, 0.5005], ["N", 0.3719, 0.7897, 0.7425], ["O", 0.8737, 0.8557, 0.8863], ["O", 0.8299, 0.5956, 0.631], ["O", 0.1604, 0.1809, 0.5287], ["Be", 0.5817, 0.3527, 0.68], ["O", 0.16, 0.6249, 0.472], ["N", 0.1761, 0.4589, 0.6074], ["O", 0.6191, 0.6053, 0.4809], ["Ge", 0.6167, 0.5723, 0.5977], ["Be", 0.1668, 0.8218, 0.8426], ["O", 0.5601, 0.8402, 0.6071], ["O", 0.2838, 0.8672, 0.5537], ["Ge", 0.1777, 0.6074, 0.6013], ["O", 0.125, 0.4017, 0.9129], ["Be", 0.5699, 0.1254, 0.8212], ["O", 0.5263, 0.6263, 0.9529], ["O", 0.2818, 0.559, 0.8919], ["O", 0.3257, 0.5815, 0.7038], ["O", 0.2095, 0.1388, 0.6017], ["Be", 0.3191, 0.9809, 0.5738], ["Ge", 0.2686, 0.6787, 0.737], ["O", 0.5819, 0.8376, 0.7961], ["O", 0.7762, 0.4314, 0.8694], ["Be", 0.826, 0.7089, 0.6095], ["O", 0.4653, 0.7132, 0.8868], ["O", 0.4623, 0.3958, 0.6958], ["Be", 0.1796, 0.847, 0.9207], ["N", 0.9208, 0.6542, 0.7711], ["O", 0.855, 0.7466, 0.9623], ["O", 0.1166, 0.1218, 0.9892], ["Ge", 0.0293, 0.1379, 0.5239], ["Be", 0.9321, 0.6283, 0.5451], ["Be", 0.0634, 0.2868, 0.9027], ["Ge", 0.4301, 0.5053, 0.727], ["O", 0.2281, 0.6327, 0.7819], ["O", 0.1532, 0.8682, 0.7965], ["O", 0.7273, 0.1242, 0.5401], ["O", 0.1257, 0.177, 0.9084], ["O", 0.0808, 0.8658, 0.5832], ["Be", 0.6247, 0.7892, 0.6427], ["O", 0.8384, 0.1461, 0.7751], ["O", 0.347, 0.0764, 0.5467], ["O", 0.4942, 0.5269, 0.5767], ["Be", 0.0914, 0.9108, 0.6248], ["N", 0.0548, 0.6067, 0.8869], ["Ge", 0.8013, 0.8741, 0.5117], ["O", 0.3108, 0.4945, 0.5381], ["Be", 0.0897, 0.602, 0.6838], ["O", 0.2842, 0.0569, 0.6746], ["O", 0.8108, 0.9412, 0.4673], ["N", 0.9639, 0.7312, 0.7764], ["O", 0.2577, 0.0489, 0.7579], ["O", 0.7061, 0.5188, 0.9376], ["O", 0.4617, 0.9824, 0.7185], ["Be", 0.1913, 0.4069, 0.6516], ["O", 0.7437, 0.7924, 0.6228], ["O", 0.4322, 0.3732, 0.4886], ["Ge", 0.7913, 0.839, 0.9304], ["Be", 0.1147, 0.094, 0.874], ["Be", 0.0991, 0.6851, 0.5073], ["Ge", 0.3821, 0.6051, 0.5617], ["O", 0.9938, 0.0091, 0.7293], ["O", 0.6476, 0.0447, 0.6687], ["Be", 0.7592, 0.3646, 0.7052], ["Ge", 0.6296, 0.3112, 0.6019], ["O", 0.9428, 0.9485, 0.805], ["O", 0.674, 0.4507, 0.688], ["N", 0.5397, 0.4535, 0.8824], ["Be", 0.6666, 0.6629, 0.5176], ["O", 0.3547, 0.3485, 0.8987], ["O", 0.4909, 0.8313, 0.956], ["Be", 0.5669, 0.3285, 0.8048], ["Ge", 0.9544, 0.0693, 0.7745], ["O", 0.3411, 0.8498, 0.4655], ["O", 0.7773, 0.267, 0.9237], ["Be", 0.0797, 0.1657, 0.9496], ["Be", 0.7231, 0.6886, 0.8803], ["O", 0.2887, 0.7616, 0.9245], ["Be", 0.8087, 0.3017, 0.879], ["O", 0.558, 0.284, 0.5581]]}, "definitions": "The barrier for holes is the channel's valence edge less the insulator's, and that for electrons is the insulator's conduction edge less the channel's. By our own rule, the glass's valence edge passes over one filled level for every 20 anions, which in oxides usually puts it 0.2 to 0.7 eV under the highest, and with nitrogen can put it further. Its conduction edge passes over up to as many empty levels that are spread over fewer than ten atoms.", "run_times": ["r²SCAN and HSE06 on the channel's crystal in our DFT code (8 atoms): 52 s on 16 vCPUs (AMD EPYC).", "melt, quench and vibrations of the glass with PET-MAD, 6 runs (133 atoms): 1,301 to 3,089 s each on 4 vCPUs (AMD EPYC, Intel Xeon).", "r²SCAN relaxation of the glass in our DFT code, 6 runs (133 atoms): 210 to 521 s each on 16 vCPUs (AMD EPYC, Intel Xeon).", "levels of the glass in our DFT code, once with HSE06 and twice with dielectric-dependent PBE0, 6 runs (133 atoms): 269 to 486 s each on 16 vCPUs (AMD EPYC, Intel Xeon).", "melt and quench of the insulator on the channel with PET-MAD, 10 runs (298 atoms): 1,606 to 2,785 s each on 16 vCPUs (AMD EPYC).", "r²SCAN relaxation of the stack in our DFT code, 10 runs (298 atoms): 265 to 815 s each on 16 vCPUs (AMD EPYC, Intel Xeon)."]}